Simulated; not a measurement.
{"formula": "LaY2Mg3Ir2Pt", "space_group": "Amm2", "property": "Mössbauer parameters", "of": {"nucleus": "193Ir"}, "method": {"name": "r²SCAN", "program": "dft", "known_error": "These runs use's own PAW data, which differ from the ground state's."}, "notes": ["Spin–orbit coupling is left out, which can move the gradients at and beside Ir and Pt. In our tests it moved some heavy elements' by next to nothing, and Bi's in Bi₂Se₃ by over half.", "Where the asymmetry is near 1, the signs and Vzz's axis say little."], "structure": {"cell": {"a": 4.056, "b": 12.721, "c": 7.435}, "sites": [["La", "2a", 0, 0, 0], ["Y", "4d", 0, 0.2072, 0.3723], ["Mg", "2b", 0.5, 0, 0.3398], ["Mg", "4e", 0.5, 0.1244, 0.6968], ["Ir", "4e", 0.5, 0.1691, 0.0766], ["Pt", "2a", 0, 0, 0.5714]], "relaxed_in": "r²SCAN", "starting_structure": "a calculated one from the Open Quantum Materials Database"}, "values": {"sites": {"Ir": {"isomer_shift_mm_per_s": 2.25, "quadrupole_splitting_mm_per_s": 3.0, "Vzz_1e21_V_per_m2": 17.2, "asymmetry": 0.92, "Vzz_axis": "along a"}}}, "ground_state": {"method": "r²SCAN", "program": "dft", "energy_above_hull_meV_per_atom": 1, "magnetic_order": "none"}, "notes_on_the_results": {"notes": ["The parameters are for atoms at rest. Velocities are for the γ ray of 73 keV. The splitting has the sign of eQVzz, for the ground level's tabulated quadrupole moment Q of +751 mb (Stone, IAEA, INDC(NDS)-0833, 2021).", "By Löwdin's projections in the DFT code, Ir's d orbitals hold 8.37 electrons, and dxy + dx²−y² − (dxz + dyz)/2 − dz² is +0.03, with z along the axis of Vzz. These counts move charge from anions to cations, so they compare only between sites with like neighbours, and to about 0.03 electron. A positive imbalance makes Vzz more positive, but uneven p orbitals, which aren't counted, often outweigh it.", "The isomer shift is against Ir metal, from the density at the nucleus by a straight line that is fitted to the measured shifts of 7 sites. So few sites make the known error itself unsure, and five of them are complex ions, which we calculated in salts of our own choice."]}, "run_times": {"this_property": ["r²SCAN single point with electric field gradients (9 atoms, 2,112 k-points): 2.6 min on 4 vCPUs (Intel Xeon).", "r²SCAN single point with electric field gradients on a coarser k-mesh as a check (9 atoms, 960 k-points): 3.0 min on 4 vCPUs (Intel Xeon).", "r²SCAN single point (9 atoms, 480 k-points): 53 s on 4 vCPUs (AMD EPYC).", "Together these used 26 vCPU-minutes."]}}